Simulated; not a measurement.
{"formula": "AgTcH2F8", "space_group": "P-1", "property": "magnetic ordering temperature, exchange couplings and magnons", "method": {"name": "r²SCAN+rVV10 fit to collinear orders' energies, with a classical Monte Carlo", "program": "The DFT code and UppASD 6.0.2", "known_error": "On insulators in our tests, it came within a quarter of the measured ordering temperature for 8 of 17, and was mostly too high."}, "notes": ["These values belong to the calculated collinear order, which may well not be the real one, and another order would have others.", "The couplings are from the energies of collinear orders, with the relaxed crystal held. 14 runs were made, in cells of up to 24 atoms. The k-meshes have 60 to 80 points.", "They are fitted to E = −Σ J e·e over pairs of unit vectors, so a positive J favours parallel spins. There are 7 couplings, out to 8.5 Å, which take in those of longer bonds. The fit has no separate term for one bond within that reach, at 7.58 Å, so its coupling is either missing or taken in by others. They have as many terms as there are energies, so nothing tests the fit.", "The Curie–Weiss temperature is much rougher than an ordering temperature, and can have the wrong sign where couplings compete.", "A coupling's neighbours are the number of such pairs that an atom of its first site has, on average.", "With the same couplings, quantum spins S would have mean-field and Curie–Weiss temperatures (S + 1)/S times as large as these classical ones.", "The remaining notes are on the crystal's structure and ground state.", "Without a U, the gap in r²SCAN+rVV10 of a compound with moments on an open d shell can be several times too narrow.", "r²SCAN+rVV10 can choose the wrong magnetic order, or give one to a crystal that really has none."], "caution": "The crystal's structure or ground state is in some doubt; see the notes after the results.", "structure": {"cell": {"a": 4.628, "b": 4.744, "c": 7.135, "alpha": 93.92, "beta": 93.79, "gamma": 107.94}, "sites": [["Ag", "1a", 0, 0, 0], ["Tc", "1b", 0, 0, 0.5], ["H", "2i", 0.3119, 0.5515, 0.8337], ["F", "2i", 0.2161, 0.2173, 0.318], ["F", "2i", 0.2449, 0.76, 0.4989], ["F", "2i", 0.251, 0.2507, 0.7134], ["F", "2i", 0.3384, 0.7024, 0.9354]], "relaxed_in": "r²SCAN+rVV10", "starting_structure": "a calculated one from the Alexandria database"}, "values": {"curie_temperature_K": 8.3, "mean_field_temperature_K": 14, "curie_weiss_temperature_K": 14, "model_keeps_the_order": true, "magnon_bandwidth_meV": 7.8, "spin_wave_stiffness_meV_Å2": 12, "exchange_stiffness_pJ_per_m": 0.06, "mean_spins_with_what_they_induce_μB": {"Tc": 2.0}, "chief_couplings": [{"pair": "Tc–Tc", "distance_Å": 4.63, "neighbours": 2, "J_meV": 0.69}, {"pair": "Tc–Tc", "distance_Å": 4.74, "neighbours": 2, "J_meV": 1.09}, {"pair": "Tc–Tc", "distance_Å": 5.51, "neighbours": 2, "J_meV": -0.18}, {"pair": "Tc–Tc", "distance_Å": 7.14, "neighbours": 2, "J_meV": 0.17}, {"pair": "Tc–Tc", "distance_Å": 8.24, "neighbours": 2, "J_meV": 0.0}, {"pair": "Tc–Tc", "distance_Å": 8.29, "neighbours": 2, "J_meV": 0.0}, {"pair": "Tc–Tc", "distance_Å": 8.5, "neighbours": 2, "J_meV": 0.0}]}, "ground_state": {"method": "r²SCAN+rVV10", "program": "dft", "energy_above_hull_meV_per_atom": 38, "magnetic_order": "ferromagnetic", "kind_of_order_is_decided_in_this_method": false}, "notes_on_the_results": {"notes": ["All of one atom's couplings add up to: Tc +3.54 meV.", "In the model this order is stable against every small turn, so no spiral, canting or other order lies lower.", "The magnons are from linear spin-wave theory without anisotropy. Their stiffness is the geometric mean of three principal values that run from 6.5 to 27 meV Å².", "The remaining notes are on the crystal's structure and ground state.", "The magnetic order is undecided, since the lowest states are too close to rank with confidence.", "The gap depends on the order: in r²SCAN+rVV10 and on the same k-points, another state, with opposed spins and no net moment, has a gap that is 0.11 eV wider."]}, "run_times": {"this_property": ["r²SCAN+rVV10 single point, 14 runs (24 atoms, spin-polarised): from 11 s (60 k-points) to 59 s (80 k-points) on 16 vCPUs (Intel Xeon), summing to 6.1 min.", "UppASD, classical Heisenberg Monte Carlo temperature scan with the model's ground state and spin waves (1 spin and 7 couplings per cell, supercells of some thousands of spins): 17 s on 16 vCPUs (AMD EPYC).", "Together these used 1.7 vCPU-hours."]}}